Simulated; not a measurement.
{"formula": "In2AsP", "space_group": "P-4m2", "property": "point defect", "of": {"defect": "Nd on In's site"}, "method": {"name": "r²SCAN+rVV10 supercell at one k-point, searched from several starting structures in PBEsol, corrected for its size, and set against HSE06's band edges, with the 4f electrons of Nd held in the core, as many as Nd³⁺ has", "program": "VASP 6.6.1, with our DFT code for the band edges and the permittivity, and pydefect 0.10.1 for the correction", "known_error": "This sort of defect wasn't checked systematically, but donors' levels deeper than 0.1 eV were 0.4 eV from measured ones on average, and anion vacancies' 0.6 eV; any level at which the 4f shell of Nd gains or loses an electron is missing, and so is any charge that needs one; formation energies were 0.5 eV off for Schottky and Frenkel pairs, nearly all in halides, and a like calculation of neutral oxygen vacancies was 0.8 eV off."}, "notes": ["Charges from +2 to −2 were calculated, in a supercell of 48 atoms whose images lie 11.2 Å apart. There, at one mean-value k-point, away from Γ, VASP relaxed 17 defect structures with PBEsol, and then, with r²SCAN+rVV10, the best at each charge that the defect held. A relaxation stops, often at its first step in the second functional, once it is predicted to gain under 4 meV more in the first or 8 meV in the second, and that gain is counted. One that runs out of steps may have up to 50 meV left. The size correction (after Kumagai and Oba) uses a static permittivity of 13.9 to 14.0 by axis.", "The 4f electrons of Nd are held in the core, so any band edge, level or trapping that they would bring is left out.", "An electron that might trap itself beside it wasn't sought. Only the nearest neighbours are listed, so longer bonds may be left out."], "caution": "Some of these results are doubtful; see the notes after them.", "structure": {"cell": {"a": 4.231, "c": 5.98}, "sites": [["In", "2g", 0, 0.5, 0.2578], ["As", "1a", 0, 0, 0], ["P", "1c", 0.5, 0.5, 0.5]], "relaxed_in": "r²SCAN+rVV10", "starting_structure": "a calculated one from the Materials Project"}, "values": {"host_band_gap_eV": 0.88, "stable_charges": [0], "transition_levels": [], "formation_energy_with_fermi_level_at_valence_band_top_eV": {"0": 1.83}, "formation_energy_with_fermi_level_in_mid_gap_eV": 1.83, "growth_for_these_energies": {"favours_the_defect": "most", "chemical_potentials_from_elements_at_0_K_eV": {"Nd": -2.88, "In": 0.0}, "in_equilibrium_with": ["solid InAs from the Materials Project", "solid Nd₆AsP₅ from Alexandria"]}}, "ground_state": {"method": "r²SCAN+rVV10", "program": "our DFT code", "energy_above_hull_meV_per_atom": 5, "magnetic_order": "none"}, "notes_on_the_results": {"notes": ["Aligned by the mean electrostatic potential, HSE06's valence-band top lies 0.18 eV below r²SCAN+rVV10's, and its conduction-band bottom 0.14 eV above r²SCAN+rVV10's, whose gap is 0.56 eV with the supercell's settings. Unless it is said below, a deep level stays put while those edges move, so its depth changes by that edge's shift.", "The defect is neutral at every Fermi level, with no level in the gap.", "At a charge of 0, it has 2 P at 2.78 Å and 2 As at 2.83 Å, where In had 2 P at 2.56 Å and 2 As at 2.62 Å.", "These energies put the crystal 5 meV per atom above its competing phases of other formulas, which is within the functional's error, so it is taken as level with them, which narrows the chemical potentials' range or fixes them.", "With the Fermi level at the valence-band top, the formation energy is 3.23 eV at a charge of +2, 3.81 eV at +1, 3.96 eV at −1 and 6.19 eV at −2. By these runs those charges are never stable, and in a larger cell the defect may not keep them.", "Another form of this crystal is 3 meV per atom lower, so this one may be unstable to a distortion that this supercell can't hold.", "The remaining notes are on the crystal's structure and ground state.", "At its size, the gap in r²SCAN+rVV10 is typically 20 to 40% too narrow, by our tests, and can be under half the real one."]}, "run_times": {"this_property": ["Our DFT code, r²SCAN single point, 2 runs (4 atoms): 4 s (96 k-points) and 6 s (392 k-points) on 4 vCPUs (AMD EPYC).", "Our DFT code, r²SCAN single point with band energies, 3 runs (4 atoms): from 6 s (216 k-points, bands at 3 k-points) to 10 s (216 k-points, bands at 123 k-points) on 4 vCPUs (AMD EPYC), summing to 22 s.", "Our DFT code, HSE06 single point (4 atoms, 245 k-points): 21 s on 16 vCPUs (AMD EPYC).", "Our DFT code, r²SCAN DFPT Γ-point phonons, permittivity and Born charges with their ground state (4 atoms, 392 k-points, further k-points of its own for the field's response): 32 s on 16 vCPUs (AMD EPYC).", "pydefect, finite-size charge corrections, 19 runs: 2 s each on 4 vCPUs (AMD EPYC), summing to 38 s.", "Its runs, timed or not, include those on the perfect crystal, and any on an element, but not those behind its hull of competing phases."]}}